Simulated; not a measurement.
{"reaction": "SnCl3(NEtMe) → SnCl3 + NEtMe", "what": "Loss of NEtMe from trichloro(ethylmethylamido)tin as a radical, in the gas", "ligands": {"NEtMe": "ethylmethylamido"}, "about": "Each species is calculated as one uncharged molecule in vacuum, in its lowest form found, whatever its form in a real solid, liquid or vapour. Molecules are chosen to fill series, and some have never been made.", "series": ["Loss of NEtMe from MCl3(NEtMe) as a radical, in the gas", "Loss of X from SnCl3X as a radical, in the gas", "Loss of NEtMe from Sn(NEtMe)Z3 as a radical, in the gas"], "method": {"program": "The DFT code, in Gaussian basis sets, with all electrons and scalar relativity (X2C).", "structures": "Shapes, conformers and spins were searched with the learned potential OrbMol-v2. The lowest few of each spin were then relaxed in PBE0-D3(BJ), which also gave the harmonic vibrations. That used x2c-TZVPPall on C and H, and the energies' basis on other atoms.", "energies": "Single points on those structures, each with a search for lower electronic states, in x2c-TZVPPall (quadruple zeta from K on) with added diffuse functions, and with no counterpoise correction. Open shells are unrestricted, and so is a singlet where that lowers it. Each species has the spin that is lowest in ωB97M-V, which is the main method. ωB97M(2) is a double hybrid.", "CCSD(T)": "On restricted Hartree–Fock orbitals, in x2c-TZVPPall, plus MP2's change on going to x2c-QZVPPall with added diffuse functions. Hf to Hg instead have cc-pwCVTZ-PP and cc-pwCVQZ-PP, with core potentials. The valence is correlated, with any shells just under it, and the rest is frozen. It isn't extrapolated to a complete basis.", "thermal_terms": "An ideal gas at 1 bar, of rigid rotors with PBE0-D3(BJ)'s unscaled harmonic vibrations. The entropy of modes under about 100 cm⁻¹ is damped by Grimme's formula. Only one conformer counts, so entropies and free energies of floppy molecules are rough. All the methods share these terms, and the spin–orbit shift.", "charges_and_bond_orders": "Intrinsic charges and spin populations come from the DFT code's own form of intrinsic atomic orbitals, and bond orders are Wiberg–Mayer indices in similar orbitals.", "spin_orbit_coupling": "Its shift is that of self-consistent two-component PBE0, in a triple-zeta basis with spin–orbit core potentials on heavy atoms. A light degenerate radical has its first-order lowering instead, and a free F, Cl or Br atom has its hydride's shift plus that lowering (an atom's from the DFT code's built-in PBE atom)."}, "check_against_measurements": "This reaction counts as unchecked, as the check had too few cases like it. On 36 measured main-group bond enthalpies (nearly all to H, halogens or alkyls, and none of them to Ga or In), ωB97M-V is off by a mean of 10 kJ/mol (3.1%), and passes the marks that were set beforehand.", "check_of_the_search": "Of 139 random reactions that were searched again, with 2.5 times the effort and other random starts, 0 of 263 species and 2 of 32 saddles came out over 4 kJ/mol lower. The largest fall in a barrier was 41 kJ/mol (13%). The reaction enthalpies moved by a mean of 0.1 kJ/mol (0.04%). That leaves out 1 whose repeat hadn't ended.", "products_less_reactants": {"enthalpy_at_298_K_kJ_per_mol": {"ωB97M-V": 244.9, "PBE0-D3(BJ)": 229.7, "r²SCAN-D4": 215.4, "ωB97M(2)": 258.1, "CCSD(T)": 257.7}, "agreement": "The 5 values agree on its sign. They span 43 kJ/mol, or 17% of ωB97M-V's.", "its_parts_kJ_per_mol": {"ωB97M-V electronic energy": 256.9, "spin–orbit shift": -0.1, "PBE0-D3(BJ) zero-point energy": -13.4, "heating to 298 K": 1.5}, "PBE0-D3(BJ)_entropy_at_298_K_J_per_mol_K": 192, "ωB97M-V_Gibbs_energy_at_1_bar_kJ_per_mol": {"298 K": 188, "500 K": 148, "700 K": 109}, "D3(BJ)_dispersion's_part_of_PBE0's_value_kJ_per_mol": 19.7}, "the_broken_bond_in_PBE0-D3(BJ)": {"ligand": "NEtMe", "distances_Å": {"Sn–N": 2.005}, "bond_order": 0.83, "relaxed_force_constant_N_per_m": 258, "ligand's_intrinsic_charge_e": -0.26, "ligand's_Bader_charge_e": -0.41, "electronic_energy_to_part_the_unrelaxed_fragments_kJ_per_mol": 245, "their_relaxation_afterwards_kJ_per_mol": {"the rest": -1, "the ligand": -4}}, "ceilings_on_the_rate": {"method": "A rough ceiling, as no path was searched: the equilibrium constant, times the rate at which the two products would rejoin if every collision of hard spheres 5 Å across did so, and at most kT/h. A barrier to rejoining, a change of spin or the need to line up makes the real rate lower, perhaps by powers of ten. It's the forward rate alone, in the high-pressure limit, so a small molecule at a reactor's pressure can be far slower, and a surface far faster. The rates aren't checked against measurements, and an error of 10 kJ/mol changes one 8-fold at 300 °C. The methods share their entropies, whose error can be tenfold too, and isn't in the spread.", "200 °C": {"log10_of_the_rate_per_s": {"ωB97M-V": -7.1, "PBE0-D3(BJ)": -5.5, "r²SCAN-D4": -3.9, "ωB97M(2)": -8.6, "CCSD(T)": -8.6}, "spread_across_methods_in_powers_of_ten": 4.7, "in_ωB97M-V": {"set_by": "the products' parting", "ΔH_kJ_per_mol": 243, "log10_of_the_prefactor_of_exp(−ΔH/RT)_per_s": 19.7}}, "300 °C": {"log10_of_the_rate_per_s": {"ωB97M-V": -2.5, "PBE0-D3(BJ)": -1.1, "r²SCAN-D4": 0.2, "ωB97M(2)": -3.7, "CCSD(T)": -3.6}, "spread_across_methods_in_powers_of_ten": 3.9, "in_ωB97M-V": {"set_by": "the products' parting", "ΔH_kJ_per_mol": 242, "log10_of_the_prefactor_of_exp(−ΔH/RT)_per_s": 19.6}}, "400 °C": {"log10_of_the_rate_per_s": {"ωB97M-V": 0.8, "PBE0-D3(BJ)": 2.0, "r²SCAN-D4": 3.1, "ωB97M(2)": -0.2, "CCSD(T)": -0.2}, "spread_across_methods_in_powers_of_ten": 3.3, "in_ωB97M-V": {"set_by": "the products' parting", "ΔH_kJ_per_mol": 241, "log10_of_the_prefactor_of_exp(−ΔH/RT)_per_s": 19.5}}}, "species": [{"species": "SnCl3(NEtMe)", "name": "trichloro(ethylmethylamido)tin", "formula": "C3H8Cl3NSn", "spin": "singlet", "starts_relaxed": {"by the learned potential": 24, "by DFT, until clearly higher": 3}, "in_PBE0-D3(BJ)": {"bonds_to_the_centre": [{"ligand": "Cl", "count": 2, "distances_Å": {"Sn–Cl": 2.302}, "bond_order": 0.84, "relaxed_force_constant_N_per_m": 237, "ligand's_intrinsic_charge_e": -0.35}, {"ligand": "Cl", "count": 1, "distances_Å": {"Sn–Cl": 2.322}, "bond_order": 0.79, "relaxed_force_constant_N_per_m": 218, "ligand's_intrinsic_charge_e": -0.37}, {"ligand": "NEtMe", "count": 1, "distances_Å": {"Sn–N": 2.005}, "bond_order": 0.83, "relaxed_force_constant_N_per_m": 258, "ligand's_intrinsic_charge_e": -0.26}], "angles_degrees": {"Cl–Sn–Cl": [106, 107, 108], "Cl–Sn–N": [108, 113, 114]}, "centre's_charge_e": {"intrinsic": 1.33, "Bader": 2.08}, "dipole_moment_D": 3.3, "highest_filled_level_eV": -7.15, "orbital_gap_eV": 4.88, "zero_point_energy_kJ_per_mol": 299.4, "entropy_at_298_K_J_per_mol_K": 470, "strongest_harmonic_infrared_bands_[cm⁻¹,km/mol]": [[385, 132], [1062, 42], [1187, 47], [2975, 60], [2991, 72]], "atoms_Å": "Sn 0.000 0.000 0.000; Cl -1.281 -1.588 1.067; Cl -1.472 1.489 -0.970; Cl 1.169 1.127 1.659; C 2.187 -2.362 0.159; C 2.384 -1.442 -1.024; N 1.160 -0.775 -1.440; C 1.349 0.042 -2.626; H 1.926 -1.810 1.068; H 1.402 -3.093 -0.037; H 3.112 -2.896 0.377; H 3.183 -0.717 -0.806; H 2.727 -2.028 -1.886; H 2.138 0.798 -2.509; H 1.632 -0.610 -3.459; H 0.425 0.548 -2.902"}}, {"species": "SnCl3", "name": "tin trichloride", "formula": "Cl3Sn", "spin": "doublet", "⟨S²⟩_in_ωB97M-V": 0.755, "starts_relaxed": {"by the learned potential": 16, "by DFT, until clearly higher": 3}, "in_PBE0-D3(BJ)": {"bonds_to_the_centre": [{"ligand": "Cl", "count": 3, "distances_Å": {"Sn–Cl": 2.331}, "bond_order": 0.89, "relaxed_force_constant_N_per_m": 207, "ligand's_intrinsic_charge_e": -0.33}], "angles_degrees": {"Cl–Sn–Cl": [108]}, "centre's_charge_e": {"intrinsic": 1.0, "Bader": 1.58}, "centre's_intrinsic_spin_population": 0.59, "dipole_moment_D": 1.97, "highest_filled_level_eV": -7.72, "orbital_gap_eV": 2.65, "zero_point_energy_kJ_per_mol": 8.3, "entropy_at_298_K_J_per_mol_K": 348, "strongest_harmonic_infrared_bands_[cm⁻¹,km/mol]": [[118, 6], [345, 10], [366, 146]], "atoms_Å": "Sn 0.000 0.000 0.000; Cl -1.473 1.237 1.317; Cl 0.089 1.012 -2.099; Cl 2.119 0.175 0.958"}}, {"species": "NEtMe", "name": "ethylmethylaminyl radical", "formula": "C3H8N", "smiles": "CC[N]C", "spin": "doublet", "⟨S²⟩_in_ωB97M-V": 0.754}], "run_times": ["search over shapes, conformers and spins, with the learned potential OrbMol-v2, 3 runs (4 to 16 atoms): 22 to 102 s each on 4 vCPUs (AMD EPYC, Intel Xeon).", "PBE0-D3(BJ) relaxations and vibrations, in the DFT code (16 atoms): 473 s on 8 vCPUs (Intel Xeon).", "single points in four functionals, with PBE0's charges and bond orders, in the DFT code (16 atoms): 155 s on 8 vCPUs (AMD EPYC).", "PBE0-D3(BJ) relaxations and vibrations, in the DFT code, 2 runs (4 to 12 atoms): 32 to 277 s each on 4 vCPUs (AMD EPYC).", "single points in four functionals, with PBE0's charges and bond orders, in the DFT code, 2 runs (4 to 12 atoms): 46 to 47 s each on 4 vCPUs (AMD EPYC).", "PBE0 single points without and with spin–orbit coupling, in the DFT code (16 atoms): 20 s on 8 vCPUs (AMD EPYC).", "CCSD(T) in a triple-zeta basis, and MP2 in a quadruple-zeta one, in the DFT code (16 atoms): 387 s on 16 vCPUs (AMD EPYC).", "PBE0 single points without and with spin–orbit coupling, in the DFT code, 2 runs (4 to 12 atoms): 33 to 43 s each on 4 vCPUs (AMD EPYC).", "CCSD(T) in a triple-zeta basis, and MP2 in a quadruple-zeta one, in the DFT code, 2 runs (4 to 12 atoms): 57 to 94 s each on 8 vCPUs (AMD EPYC).", "PBE0-D3(BJ) single points of the two unrelaxed fragments, in the DFT code (4 atoms): 7 s on 4 vCPUs (AMD EPYC)."]}